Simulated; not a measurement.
{"formula": "FeAl2O4", "space_group": "Fd-3m", "property": "the elastic constants, and the bulk, shear and Young's moduli", "method": {"name": "small strains, starting from the crystal as relaxed in vdW-DF2", "program": "VASP 6.6.1", "run_in": "vdW-DF2", "as_run": ["VASP strained the relaxed crystal, in vdW-DF2."], "in_general": "The cell is strained slightly along each independent direction, its atoms are relaxed, and the elastic constants are read from the stresses, in the ground state's own method and magnetic order. The moduli are Hill's means for a dense polycrystal at 0 K. They say how a perfect crystal gives at first, and nothing of when it yields or breaks. Our DFT code, VASP or ABINIT gives the forces and stresses, and our own scripts fit the constants to them. Outside our DFT code they also relax the atoms, and they correct VASP's stress for its cutoff.", "caveats": ["The ground state's runs didn't search the filling of the open d or f shell, so a state of lower energy, perhaps with a gap, may have been missed."]}, "notes": ["VASP strained the relaxed crystal, in vdW-DF2."], "values": {"bulk_modulus_in_GPa": null, "shear_modulus_in_GPa": null, "Young's_modulus_in_GPa": null}, "structure": {"origin_choice": 2, "cell": {"a": 8.313}, "sites": [["Fe", "8a", 0.125, 0.125, 0.125], ["Al", "16d", 0.5, 0.5, 0.5], ["O", "32e", 0.2656, 0.2656, 0.2656]], "relaxed_in": "vdW-DF2", "starting_structure": "a calculated one from the Materials Project"}, "notes_on_the_results": {"notes": ["Stiffness: no result. A strained cell's calculation didn't finish."]}, "run_times": {"this_calculation": ["The learned potential PET-OMat, finite-difference Hessian to precondition DFT's relaxation, 2 runs (14 atoms): 11 s each on 4 vCPUs (Intel Xeon).", "VASP, vdW-DF2 relaxation in a fixed cell for the elastic constants (14 atoms, 10×10×10 k-mesh, spin-polarised, 5 steps): 2.0 h on 16 vCPUs (AMD EPYC).", "VASP, vdW-DF2 relaxation in a fixed cell for the elastic constants, unfinished (14 atoms, 10×10×10 k-mesh, spin-polarised): 6.0 h on 16 vCPUs (AMD EPYC).", "Together these used 128 vCPU-hours."]}}